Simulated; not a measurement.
{"formula": "Eu2InNbO6", "space_group": "P2_1/c", "property": "relaxed structure and formation energy", "method": {"name": "r²SCAN", "program": "dft", "known_error": "On oxides and halides in our tests, it missed measured formation enthalpies by 0.07 eV per atom and volumes by 1% on average. Its competing phases and elements may have used any of our builds. Put on one zero, their energies agreed within 0.13 meV per atom in nine of ten, but about one magnetic run in fifty ended in another state."}, "notes": ["A learned potential took the relaxation's first steps, and DFT finished it. No distortion of lower symmetry was looked for, except any that an order of spins or orbitals brings, so the crystal may be unstable against one.", "The hull is built from a list of measured and predicted phases of these elements, in the same method. Most of those were relaxed by a learned potential and then loosely by DFT, which in a few left the potential's cell as it was.", "In our tests the cohesive energies of 22 transition metals missed by 0.4 eV per atom on average, and a compound carries its elements' errors in proportion.", "A label such as O1 counts that element's sites, in the structure's order.", "r²SCAN can make the volume of a compound of divalent Eu 5% too small.", "r²SCAN can choose the wrong magnetic order, or give one to a crystal that really has none."], "caution": "Some of these results are doubtful; see the notes after them.", "values": {"formation_energy_eV_per_atom": -2.878, "energy_above_hull_meV_per_atom": 9, "cohesive_energy_eV_per_atom": 5.9, "band_gap_eV": 0.29, "gap_is_direct": true, "least_direct_gap_eV": 0.29, "density_g_per_cm3": 7.6, "volume_Å3_per_atom": 13.27, "magnetic_order": "ferromagnetic", "kind_of_order_is_decided_in_this_method": true, "net_moment_μB_per_formula_unit": 14.0, "dimensions_of_bonding": 3, "is_polar": false, "nearest_neighbours_Å": {"Nb–O": 2.01, "In–O": 2.16, "Eu–O": 2.45}, "neighbours": {"Eu": "8 O at 2.45 to 2.87 Å [2 more O at 3.29 to 3.35 Å]", "In": "6 O (4 at 2.16 and 2 at 2.17 Å) [InO₆ octahedron]", "Nb": "6 O at 2.01 Å [NbO₆ octahedron]", "O1": "1 Nb at 2.01 Å, 1 In at 2.16 Å (Nb–O–In 151°) and 2 Eu at 2.45 and 2.55 Å", "O2": "1 Nb at 2.01 Å, 1 In at 2.16 Å (Nb–O–In 153°) and 3 Eu (1 at 2.48, 1 at 2.70 and 1 at 2.85 Å)", "O3": "1 Nb at 2.01 Å, 1 In at 2.17 Å (Nb–O–In 151°) and 3 Eu (1 at 2.48, 1 at 2.68 and 1 at 2.87 Å)"}, "shortest_distances_of_other_pairs_Å": {"Eu–In": 3.31, "Eu–Nb": 3.32, "Eu–Eu": 3.96}, "lowest_mixture_of_other_formulas": [{"formula": "Eu3NbO6", "space_group": "P2_1/c", "share_of_atoms": 0.5, "formation_energy_eV_per_atom": -3.247, "structure_is_from": "the Materials Project"}, {"formula": "Eu2Nb2O7", "space_group": "Cmc2_1", "share_of_atoms": 0.275, "formation_energy_eV_per_atom": -3.191, "structure_is_by_analogy": true}, {"formula": "In2O3", "space_group": "Ia-3", "share_of_atoms": 0.125, "formation_energy_eV_per_atom": -1.851, "structure_is_from": "the Materials Project"}, {"formula": "InO", "space_group": "I4/mmm", "share_of_atoms": 0.1, "formation_energy_eV_per_atom": -1.547, "structure_is_from": "Alexandria"}], "energy_above_that_mixture_meV_per_atom": 9}, "structure": {"cell": {"a": 5.675, "b": 5.792, "c": 9.866, "beta": 125.07}, "sites": [["Eu", "4e", 0.2613, 0.046, 0.7493], ["In", "2a", 0, 0, 0], ["Nb", "2d", 0.5, 0, 0.5], ["O", "4e", 0.1722, 0.0241, 0.2595], ["O", "4e", 0.2613, 0.7003, 0.044], ["O", "4e", 0.3504, 0.2193, 0.0485]], "relaxed_in": "r²SCAN", "before_relaxation": {"source": "a guess, made by putting other elements into another crystal's structure, and relaxing or resizing it with learned potentials", "space_group": "P2_1/c", "cell": {"a": 5.7, "b": 5.792, "c": 9.889, "beta": 125.07}, "sites": [["Eu", "4e", 0.263, 0.0495, 0.7499], ["In", "2a", 0, 0, 0], ["Nb", "2d", 0.5, 0, 0.5], ["O", "4e", 0.1641, 0.0262, 0.258], ["O", "4e", 0.2611, 0.6993, 0.0482], ["O", "4e", 0.355, 0.2139, 0.0516]]}}, "notes_on_the_results": {"notes": ["Through its 8 O, Eu shares faces with 1 In and 1 Nb, edges with 4 Eu, 2 In and 2 Nb, and corners with 6 Eu, 1 In and 1 Nb. Through its 6 O, In shares faces with 2 Eu, edges with 4 Eu, and corners with 2 Eu and 6 Nb. Through its 6 O, Nb shares faces with 2 Eu, edges with 4 Eu, and corners with 2 Eu and 6 In.", "The formation energy is relative to distorted bcc Eu (antiferromagnetic in r²SCAN), tetragonal In, bcc Nb and O₂ molecules.", "Learned potentials relaxed some other structures of this formula and put them higher, and DFT didn't calculate them. The nearest is in space group Fm-3m, and is estimated to lie about 100 meV per atom higher.", "The relaxed crystal is itself among the listed phases, one built by analogy with a form of Sr₂InNbO₆.", "Going by its formulas, the lowest mixture of competing phases holds more trivalent Eu than the crystal does. r²SCAN binds that ion too weakly, and so puts the crystal too low against that mixture.", "The band gap is direct, at Γ. Both edges of the gap belong to the majority spin. r²SCAN puts europium's filled 4f states too high, so the real gap may be much wider than r²SCAN's."]}, "run_times": {"relaxation_and_ground_state": ["The learned potential PET-OMat, first guess at the structure, which DFT may not use (20 atoms): 10 s on 4 vCPUs (Intel Xeon).", "r²SCAN single point, 4 runs (20 atoms, spin-polarised): from 16 s to 33 s (both of those: 48 k-points, light settings) on 4 vCPUs (Intel Xeon), summing to 1.8 min.", "r²SCAN single point, 19 runs (spin-polarised): from 15 s (20 atoms, 48 k-points, light settings) to 69 s (40 atoms, 80 k-points) on 16 vCPUs, summing to 9.0 min.", "r²SCAN relaxation (20 atoms, 72 k-points, spin-polarised, 5 steps): 32 s on 16 vCPUs (Intel Xeon).", "r²SCAN single point with band energies, 2 runs (20 atoms, 160 k-points, spin-polarised): 57 s (bands at 5 k-points) and 60 s (bands at 161 k-points) on 16 vCPUs (Intel Xeon).", "Together these used 3.2 vCPU-hours."]}}